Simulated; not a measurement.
{"formula": "C16H8F4N2S2", "space_group": "P2_1/c", "property": "point defect", "of": {"defect": "C vacancy", "site": ["C", "4e", 0.0177, 0.0283, 0.3448]}, "method": {"name": "HSE06 supercell at one k-point, with the atoms held where r²SCAN+rVV10 left them after a search in PBEsol, and corrected for its size", "program": "VASP 6.6.1, with our DFT code for the band gap and the permittivities, and pydefect 0.10.1 for the correction"}, "notes": ["VASP then ran HSE06 on one of the defect's structures and on the perfect cell, with the atoms held. Those are the states that were stable in r²SCAN or might become so, and the hybrid hasn't tested any other charge. The valence-band top is the perfect cell's highest level, moved by r²SCAN's step from its k-point to the true top, and the gap of 3.8 eV is HSE06's by our DFT code.", "Only the nearest neighbours are listed, so longer bonds may be left out.", "The remaining notes are on the crystal's structure and ground state.", "In a crystal of molecules, the gap in r²SCAN+rVV10 was typically 35 to 45% narrower than by G₀W₀ in our tests."], "caution": "Some of these results are doubtful; see the notes after them.", "values": {"host_band_gap_eV": 3.81, "stable_charges": [0], "transition_levels": []}, "structure": {"cell": {"a": 5.6, "b": 7.469, "c": 16.938, "beta": 92.32}, "sites": [["C", "4e", 0.0177, 0.0283, 0.3448], ["C", "4e", 0.0308, 0.0474, 0.7287], ["C", "4e", 0.1619, 0.6306, 0.1224], ["C", "4e", 0.2504, 0.0145, 0.7674], ["C", "4e", 0.3259, 0.6333, 0.5126], ["C", "4e", 0.3352, 0.0234, 0.057], ["C", "4e", 0.4118, 0.5953, 0.2305], ["C", "4e", 0.495, 0.6538, 0.4552], ["H", "4e", 0.1026, 0.6293, 0.7442], ["H", "4e", 0.1883, 0.01, 0.3761], ["H", "4e", 0.2959, 0.0734, 0.8245], ["H", "4e", 0.4173, 0.1289, 0.2407], ["N", "4e", 0.3707, 0.6665, 0.1586], ["S", "4e", 0.1014, 0.7069, 0.0242], ["F", "4e", 0.1747, 0.0522, 0.1117], ["F", "4e", 0.5, 0.6978, 0.9114]], "relaxed_in": "r²SCAN+rVV10", "starting_structure": "a measured one from the Crystallography Open Database"}, "ground_state": {"method": "r²SCAN+rVV10", "program": "our DFT code", "energy_above_hull_meV_per_atom": 362, "magnetic_order": "none"}, "notes_on_the_results": {"notes": ["Charges from +2 to −2 were calculated, in a supercell of 128 atoms whose images lie 9.3 Å apart. There, at one mean-value k-point, away from Γ, VASP relaxed twelve defect structures with PBEsol, and then, with r²SCAN+rVV10, the best at each charge that the defect held. A relaxation stops, often at its first step in the second functional, once it is predicted to gain under 4 meV more in the first or 8 meV in the second, and that gain is counted. One that runs out of steps may have up to 50 meV left. The size correction (after Kumagai and Oba) uses a static permittivity of 3.2 to 3.7 by axis. Of two sites it is on the one that is lowest at a charge of 0, by 0.14 eV in PBEsol. Its other charges were started only there, and on another site its levels may differ. Of the eight sites that C has, only three were calculated.", "The defect is neutral at every Fermi level, with no level found in the gap. No positive state was found to be stable in the gap. No negative state was found to be stable in the gap.", "Counting from the valence-band top, the study from r²SCAN+rVV10's energies, in the same gap, has no level in the gap.", "At a charge of 0, one H atom nearby moves 1.8 Å, into the empty site, and then has 1 C at 1.09 Å, while one other H atom moves 1.7 Å, and 3 atoms have between them formed 1 C–H bond of 1.10 Å and 1 C–C bond of 1.50 Å.", "It didn't settle on every site, so a lower one may have been missed.", "HSE06 often makes so wide a gap too narrow, by a few tenths of an eV or, in the widest, by over 2 eV, so levels may lie further from one edge or both than is given, and one just inside the true gap may be missed.", "The remaining notes are on the crystal's structure and ground state.", "Its volume ends 7% smaller than in the measured structure from which it began. The calculation leaves out thermal and zero-point expansion."], "on_the_method": {"known_error": "This sort of defect wasn't checked systematically, but donors' levels deeper than 0.1 eV were 0.3 eV from measured ones on average, and anion vacancies' 0.5 eV."}}, "run_times": {"this_property": ["Our DFT code, r²SCAN single point, 2 runs (64 atoms): 9 s (12 k-points) and 23 s (70 k-points) on 16 vCPUs (Intel Xeon).", "Our DFT code, r²SCAN single point with band energies, 4 runs (64 atoms): from 18 s (30 k-points, bands at 4 k-points) to 41 s (12 k-points, bands at 57 k-points) on 16 vCPUs (Intel Xeon), summing to 1.8 min.", "Our DFT code, HSE06 single point with band energies (64 atoms, 8 k-points, bands at 2 k-points): 2.0 min on 32 vCPUs (Intel Xeon).", "Our DFT code, r²SCAN DFPT Γ-point phonons, permittivity and Born charges with their ground state (64 atoms, 12 k-points, further k-points of its own for the field's response): 4.2 min on 16 vCPUs (Intel Xeon).", "pydefect, finite-size charge corrections, 10 runs: 2 to 4 s each on 4 vCPUs (AMD EPYC), summing to 29 s.", "Its runs, timed or not, include those on the perfect crystal, and the semilocal search for the defect's structures."]}}